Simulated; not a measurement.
{"formula": "Rb7NbAs4", "space_group": "Pmn2_1", "property": "refractive index and optical absorption", "method": {"name": "r²SCAN+rVV10 by independent particles, moved to HSE06's gap, without excitons, local fields, phonons or spin–orbit coupling", "program": "dft", "known_error": "In our tests on 54 crystals with direct gaps over 1.2 eV, it missed the refractive index measured below the gap by 3% on average, while Abbe numbers were about a quarter too high, and absorption near the edge was often only half the measured."}, "notes": ["The onsets share the error of HSE06's gap. In our tests on 150 semiconductors to which it gave 1 to 4 eV, HSE06 missed the measured gap by 0.3 eV on average, and was up to about 1 eV too narrow in ionic ones.", "Coordinates of k are in the reciprocal axes of the conventional cell.", "The remaining notes are on the crystal's structure and ground state.", "The gap in r²SCAN+rVV10 is typically 20 to 30% too narrow, by our tests."], "structure": {"cell": {"a": 10.504, "b": 9.487, "c": 8.528}, "sites": [["Rb", "2a", 0, 0.0385, 0], ["Rb", "2a", 0, 0.3439, 0.2059], ["Rb", "2a", 0, 0.9107, 0.4694], ["Rb", "4b", 0.208, 0.5337, 0.4896], ["Rb", "4b", 0.2116, 0.1675, 0.6647], ["Nb", "2a", 0, 0.6787, 0.8676], ["As", "2a", 0, 0.423, 0.7921], ["As", "2a", 0, 0.6868, 0.1591], ["As", "4b", 0.199, 0.8068, 0.7747]], "relaxed_in": "r²SCAN+rVV10", "starting_structure": "a measured one from the Crystallography Open Database"}, "values": {"refractive_index_at_long_wavelengths": 2.5, "electronic_permittivity": 6.24, "refractive_index_at_589_nm": 3.26, "refractive_index_at_589_nm_by_polarisation": {"along a": 3.15, "along b": 3.64, "along c": 2.95}, "birefringence_at_long_wavelengths": 0.049, "birefringence_at_589_nm": 0.693, "abbe_number": null, "onset_of_direct_absorption_at_1_per_μm_eV": 1.8, "onset_above_band_gap_eV": 0.21, "onset_of_direct_absorption_at_10_per_μm_eV": 1.95, "direct_absorption_at_589_nm_per_μm": 11, "efficiency_of_an_ideal_solar_cell_0.5_μm_thick_by_direct_absorption_percent": 24.1}, "ground_state": {"method": "r²SCAN+rVV10", "program": "dft", "energy_above_hull_meV_per_atom": 0, "magnetic_order": "none"}, "notes_on_the_results": {"notes": ["Every transition is moved up by 0.31 eV, which makes the least direct gap 1.66 eV, as in HSE06. The band gap in HSE06 is 1.59 eV, and without phonons nothing is absorbed between the two.", "The transition across r²SCAN+rVV10's least direct gap, at a point near k = (0, 0.5, 0.1), is forbidden or nearly so: its Kane energy 2|p|²/m is under 0.01 eV. The first transition at that point whose mean Kane energy is 1 eV or more lies 0.78 eV higher.", "The polarisations' onsets lie close together: their spread, from where one reaches 1 per μm to where all do, is 0.08 eV.", "Up to 9 eV, the mean ε₂, smoothed by 0.1 eV, has peaks of 7.0 at 2.3 eV, 6.1 at 2.9 eV, 6.3 at 4.2 eV and 6.4 at 4.8 eV.", "Light of 589 nm lies above the direct gap, so the index there is the real part of a complex one, which we haven't tested and which can change fast with the wavelength. The mean index doesn't rise from 656 nm to 486, where it is 3.32 and 2.41, so it has no Abbe number.", "Sunlight (AM1.5G) offers 25.8 mA/cm² above the band gap of 1.59 eV, of which a film 500 nm thick on a mirror, with no reflection at its front, absorbs 20.4 by direct transitions. With only the radiative loss of a perfect absorber with that gap, a film's efficiency would be 24.1%."]}, "run_times": {"this_property": ["HSE06 single point with band energies (24 atoms, 12 k-points, bands at 7 k-points): 45 s on 32 vCPUs (AMD EPYC).", "r²SCAN+rVV10 single point with independent-particle optics (24 atoms, 24 k-points, 290 bands, k·p interpolation between the k-points): 3.4 min on 4 vCPUs (AMD EPYC).", "r²SCAN+rVV10 single point with independent-particle optics (24 atoms, 24 k-points, 1 k-point for the optics, 50 empty bands): 44 s on 16 vCPUs (AMD EPYC).", "Together these used 49 vCPU-minutes."]}}